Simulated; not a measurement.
{"formula": "HfPdAu", "space_group": "Cmmm", "property": "orbital make-up of the electronic states", "method": {"name": "r²SCAN, with Löwdin's projections of the states", "program": "our DFT code", "known_error": "In our tests on 61 crystals, our DFT code and VASP agreed within 0.05 eV on a centre and 1 point on a share nine times in ten, but another choice of orbitals often changes a share by 10 to 60% of itself, and typically moves a centre by 0.1 eV, or by 0.3 for an early metal's d and 0.7 for a metal's p."}, "notes": ["Our DFT code projects the states on free atoms' orbitals, made orthogonal by Löwdin's method, and our own script averages over energy, so counts and shares are approximate.", "A shell's centre is the mean energy of the middle 80% of its filled states, over all its element's atoms, and its marks are the means around their 10% and 90% points. Its count includes its share of the bonds, so a formally empty shell has one too.", "Energies are from the Fermi level, and states are counted down to −12 eV, or −17 for Hf 5d. A shell may have gaps between its marks, so its centre is a mean and needn't be a level. Weight in a distant band can pull a mark far out, and the centre too.", "Densities of states are of both spins, and are converged to about 5%, except beside narrow peaks and in dips. Those at the Fermi level are averaged over about 0.1 eV, so beside a steep edge they take in its tail.", "The rest of the states lies in shells that aren't named, such as most elements' outer s, or in no orbital, as between the atoms. Most metals' empty p shells aren't projected on, so their neighbours' counts and shares take in part of that weight.", "These states are calculated without spin–orbit coupling, which would split Au 5d and Hf 5d."], "values": {"filled_shells": {"Hf 5d": {"electrons_per_atom": 3.0, "centre_eV": -3.02, "lower_mark_eV": -6.4, "upper_mark_eV": -0.6}, "Pd 4d": {"electrons_per_atom": 9.2, "centre_eV": -3.29, "lower_mark_eV": -5.1, "upper_mark_eV": -2.0}, "Au 5d": {"electrons_per_atom": 9.5, "centre_eV": -5.5, "lower_mark_eV": -6.7, "upper_mark_eV": -3.5}}, "states_at_the_fermi_level_per_eV_per_atom": 0.25, "mean_states_per_eV_per_atom_in_ranges_from_the_fermi_level": {"−1.5 to 0 eV": 0.43, "−0.3 to 0 eV": 0.27, "0 to 0.3 eV": 0.28, "0 to 1.5 eV": 0.4}, "shares_at_the_fermi_level_percent": {"Hf 5d": 52, "Pd 4d": 10, "Au 5d": 4, "the rest": 34}, "states_at_the_fermi_level_per_eV_per_atom_of_its_element": {"Hf 5d": 0.39, "Pd 4d": 0.076, "Au 5d": 0.031}}, "structure": {"cell": {"a": 4.926, "b": 8.676, "c": 4.93}, "sites": [["Hf", "2a", 0, 0, 0], ["Hf", "2c", 0.5, 0, 0.5], ["Pd", "4i", 0, 0.3394, 0], ["Au", "4j", 0, 0.1669, 0.5]], "relaxed_in": "r²SCAN", "starting_structure": "a calculated one from the Alexandria database"}, "ground_state": {"method": "r²SCAN", "program": "our DFT code", "energy_above_hull_meV_per_atom": 29, "magnetic_order": "none"}, "notes_on_the_results": {"notes": ["Within 1.5 eV of the Fermi level the density of states, per eV and atom and averaged over about 0.1 eV, is highest (0.62) at −1.45 eV. Within 1.5 eV of the Fermi level it is lowest (0.25) at the Fermi level.", "The remaining notes are on the crystal's structure and ground state.", "The crystal lies 29 meV per atom above another structure of this formula, one from OQMD in space group I4mm."]}, "run_times": {"this_property": ["Our DFT code, r²SCAN single point with density of states (6 atoms, 448 k-points, 2,925-point k-mesh for the density of states): 36 s on 16 vCPUs (Intel Xeon)."]}}